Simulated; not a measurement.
{"formula": "Si(CN2)2", "space_group": "Pn-3m", "property": "thermal expansion", "method": {"name": "harmonic phonons by finite displacements in r²SCAN", "program": "Our DFT code for the forces and phonopy 4.13 for the interpolation, with our own scripts for the force constants and sums", "known_error": "In our tests of r²SCAN, 11 of 136 crystals with a measured structure had an imaginary mode, and in 7 crystals whose lowest mode was at 20i to 73i cm⁻¹, VASP's lay within 9 cm⁻¹ of it."}, "notes": ["The remaining notes are on the crystal's structure and ground state.", "The gap in r²SCAN is typically 20 to 30% too narrow, by our tests."], "caution": "Some of these results are doubtful; see the notes after them.", "structure": {"origin_choice": 2, "cell": {"a": 6.641}, "sites": [["Si", "2a", 0.25, 0.25, 0.25], ["C", "4b", 0, 0, 0], ["N", "8e", 0.1043, 0.1043, 0.1043]], "relaxed_in": "r²SCAN", "starting_structure": "a calculated one from the Materials Project"}, "values": {"mean_linear_expansion_at_300_K_1e-6_per_K": null}, "ground_state": {"method": "r²SCAN", "program": "our DFT code", "energy_above_hull_meV_per_atom": 222, "magnetic_order": "none"}, "notes_on_the_results": {"notes": ["No expansion was calculated, since the quasi-harmonic approximation needs every phonon to be real.", "There are imaginary modes at 6 of the 6 wavevectors that were calculated. The lowest calculated mode is 65i cm⁻¹ at Γ. It has 100% of its kinetic energy on N. N moves furthest. So the crystal would distort at 0 K, unless zero-point motion prevents it. Heat can make such a structure stable, which harmonic phonons can't show."]}, "run_times": {"this_property": ["Our DFT code, r²SCAN single point, 15 runs: from 8 s (14 atoms, 32 k-points) to 20 s (28 atoms, 16 k-points) on 4 vCPUs (AMD EPYC), summing to 3.7 min.", "Our DFT code, r²SCAN single point, 14 runs (56 atoms, 8 k-points): 9 to 17 s each on 16 vCPUs (AMD EPYC), summing to 3.3 min.", "Our DFT code, r²SCAN DFPT permittivity and Born charges with their ground state (14 atoms, 32 k-points, further k-points of its own for the field's response): 12 s on 4 vCPUs (AMD EPYC).", "phonopy, phonon spectrum and thermal properties from given force constants (14 atoms): 3 s on 4 vCPUs (AMD EPYC).", "phonopy, phonon density of states from given force constants (14 atoms): 2 s on 4 vCPUs (AMD EPYC).", "Together these used 68 vCPU-minutes."]}}